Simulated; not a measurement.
{"material": "amorphous Ta₈₀Hf₁₃Sc₇ oxide", "nominal_atomic_percent": {"Hf": 3.86, "O": 70.28, "Sc": 2.08, "Ta": 23.77}, "how_its_cells_were_made": "The learned potential PET-MAD-S 1.6 cooled 6 melts of about 101 atoms (starting temperature 4200 to 4400 K) at 93 to 98 K/ps, with its pressure corrected to DFT's, to 45% of their starting temperature, and then to 300 K in a few ps. VASP, in r²SCAN+rVV10 without spin, then relaxed each glass's atoms and volume at 0 K. Springs kept the hot anions from pairing. So fast a quench leaves more disorder than a real glass has, and the composition may really crystallise or unmix.", "cell": "Number 1 of 6. One cell's values scatter about the glass's.", "atoms_in_the_cell": {"Hf": 4, "O": 71, "Sc": 2, "Ta": 24}, "structure": {"method": "A learned potential's quench, last relaxed in r²SCAN+rVV10 by our DFT code.", "cubic_cell_side_angstrom": 11.296, "positions_angstrom": {"Hf": [[7.8, 3.08, 9.38], [3.17, 0.37, 5.28], [4.2, 9.78, 10.2], [8.47, 1.24, 0.65]], "O": [[8.35, 10.22, 11.12], [9.31, 9.57, 2.49], [2.82, 2.35, 5.89], [7.05, 8.42, 1.8], [10.39, 7.63, 0.93], [6.89, 3.9, 7.59], [0.48, 9.55, 11.24], [4.77, 11.14, 6.16], [4.38, 10.55, 0.73], [3.07, 3.96, 10.68], [8.12, 8.6, 9.17], [1.52, 8.76, 2.34], [0.24, 0.11, 9.19], [3.82, 4.49, 3.4], [5.91, 10.71, 9.64], [2.68, 8.25, 10.99], [8.27, 6.83, 11.24], [2.52, 10.96, 10.06], [8.0, 1.13, 9.87], [8.92, 2.02, 2.54], [0.71, 3.92, 7.15], [1.83, 0.09, 6.78], [4.37, 8.18, 2.18], [5.89, 2.96, 10.08], [9.09, 11.25, 4.97], [2.29, 6.34, 1.21], [7.71, 6.21, 7.39], [9.84, 4.11, 4.81], [8.1, 2.5, 5.44], [9.28, 3.02, 7.65], [6.69, 0.86, 1.42], [9.04, 4.78, 9.5], [1.63, 0.11, 1.58], [5.06, 8.5, 5.21], [1.2, 4.58, 4.53], [4.25, 5.03, 8.59], [10.15, 6.78, 8.92], [6.5, 5.63, 9.55], [5.28, 7.54, 7.69], [8.85, 4.88, 2.5], [4.96, 5.55, 0.56], [1.07, 5.37, 9.54], [1.23, 1.99, 3.79], [9.51, 8.94, 6.43], [10.35, 0.64, 0.47], [5.02, 5.2, 5.91], [8.74, 0.17, 7.75], [5.19, 8.09, 10.68], [2.64, 9.71, 4.88], [6.82, 9.85, 7.41], [8.38, 3.19, 0.08], [0.63, 7.13, 5.58], [1.37, 2.04, 0.14], [1.76, 3.78, 1.79], [3.57, 0.94, 3.39], [11.1, 4.92, 0.58], [5.44, 10.43, 3.28], [11.24, 9.37, 4.35], [11.17, 3.2, 9.74], [3.65, 9.65, 8.16], [9.48, 7.21, 4.35], [5.92, 6.53, 3.4], [6.43, 3.44, 3.22], [7.43, 4.92, 4.98], [10.1, 5.6, 6.72], [0.37, 6.35, 3.0], [7.5, 8.92, 4.37], [0.9, 8.83, 8.02], [11.05, 1.63, 6.05], [2.76, 6.88, 3.94], [3.95, 1.98, 1.29]], "Sc": [[9.18, 5.04, 0.57], [10.77, 7.74, 7.23]], "Ta": [[4.82, 4.44, 10.3], [1.13, 2.9, 5.54], [10.96, 4.67, 8.55], [5.9, 8.6, 3.45], [5.15, 9.38, 6.86], [2.16, 5.35, 2.98], [9.32, 9.37, 4.62], [1.55, 8.4, 4.24], [9.26, 1.25, 6.32], [4.97, 0.46, 1.94], [5.55, 4.93, 4.11], [0.7, 0.17, 11.11], [4.1, 7.26, 0.65], [0.94, 7.95, 0.82], [1.66, 10.46, 8.34], [5.7, 5.75, 7.61], [8.43, 4.46, 6.5], [7.67, 10.52, 9.14], [2.21, 1.81, 2.1], [8.33, 3.43, 3.54], [1.15, 3.95, 11.03], [10.7, 5.92, 4.58], [8.25, 6.73, 9.33], [8.68, 8.73, 1.0]]}}, "density": {"method": "The volume that VASP's r²SCAN+rVV10 gave after the learned potential's quench.", "known_error": "It was 4% from the measured density (root mean square) in 45 oxide glasses and dense films.", "g_per_cm3": 7.24}, "thermal_conductivity": {"method": "Calculated by the harmonic theory of Allen and Feldman, in r²SCAN+rVV10 without spin, by our plane-wave PAW DFT code. That relaxed the cell's atoms again at its volume, to 0.003 eV/Å, and found its force constants by perturbation theory, at 500 eV and Γ. They were interpolated to 4×4×4 wavevectors, with the long-ranged forces of the Born charges. A mode's diffusivity sums its couplings to the others by the heat flux, and we gave that sum's delta function a Gaussian's standard deviation of 1.1 meV, which is four spacings of the lower half of the modes. The modes have Bose–Einstein statistics, and the structure is frozen at every temperature. Anharmonicity, the long free paths of sound waves, any electrons' heat and a film's interfaces are left out.", "known_error": "It usually reads low, and it failed its check on films. For about 55 bulk oxide glasses at room temperature, it gave a median 0.8 of the measured value, and 0.65 to 1.1 for eight in ten. About a quarter of those were measured as diffusivities, which we multiplied by our own heat capacities. For 19 oxide and nitride films the median was 0.8 too, but that range was 0.5 to 1.6, and it predicted the changes between one laboratory's films no better than assuming none. In–Zn and In–Ga–Zn oxides read 0.45 to 0.75, and no oxide of Hf or Zr could be checked. Other temperatures are nearly unchecked, and the cold values can be much lower still, as Si₃N₄'s was at 100 K.", "at_300_k_w_per_m_k": 0.624, "along_x_y_and_z_at_300_k_w_per_m_k": [0.617, 0.603, 0.654], "by_temperature_w_per_m_k": {"100 K": 0.335, "150 K": 0.443, "200 K": 0.522, "250 K": 0.58, "300 K": 0.624, "400 K": 0.683, "500 K": 0.718, "600 K": 0.74}}, "dielectric_response": {"method": "Perturbation theory in r²SCAN+rVV10 by our DFT code, on a shifted 2×2×2 mesh, with the ions' part from the harmonic modes at Γ. One soft mode can dominate that part in a cell.", "known_error": "These weren't themselves checked against measurements. In 356 oxide cells both constants were a median 2% above those of a method in VASP, whose static constant erred by about 25% against measured oxides. That one was 1.6 to 1.8 times too high for five of nine films with much La or Zr, and only 0.4 to 0.6 of the four highest measured constants, those of Nb₂O₅, SrTa₂O₆, LaLuO₃ and a bismuth borate.", "electronic_dielectric_constant": 4.06, "static_dielectric_constant": 18.0, "mean_born_charges_e": {"Hf": 5.33, "O": -2.41, "Sc": 3.85, "Ta": 5.91}}, "run_times": ["r²SCAN+rVV10 relaxation, perturbation theory with a field and Allen–Feldman sums in our DFT code (101 atoms): 651 s on 16 vCPUs (AMD EPYC)."]}